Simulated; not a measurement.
{"formula": "Y4GaTe3", "space_group": "Cmmm", "property": "electric field gradients and quadrupole couplings", "method": {"name": "r²SCAN+rVV10", "program": "dft", "known_error": "In our tests on 74 crystals, 83 quadrupole couplings of various elements lay typically 10% from the measured ones, and within 25% four times in five, though small ones can be far off."}, "notes": ["Spin–orbit coupling is left out, which can move the gradients at and beside Te. In our tests it moved some heavy elements' by next to nothing, and Bi's in Bi₂Se₃ by over half."], "caution": "Some of these results are doubtful; see the notes after them.", "values": {"sites": null}, "structure": {"cell": {"a": 8.715, "b": 12.203, "c": 4.28}, "sites": [["Y", "4g", 0.2739, 0, 0], ["Y", "4j", 0, 0.266, 0.5], ["Ga", "2c", 0.5, 0, 0.5], ["Te", "2d", 0, 0, 0.5], ["Te", "4e", 0.25, 0.25, 0]], "relaxed_in": "r²SCAN+rVV10", "starting_structure": "a calculated one from the Alexandria database"}, "ground_state": {"method": "r²SCAN+rVV10", "program": "dft", "energy_above_hull_meV_per_atom": 11, "magnetic_order": "none"}, "notes_on_the_results": {"notes": ["The gradients are for atoms at rest. Vzz is the tensor's principal value of largest size, in 10²¹ V/m², and η its asymmetry. C_Q is the size of eQVzz/h, for ⁶⁹Ga, which has spin 3/2 and Q = +171 mb (Stone, IAEA, INDC(NDS)-0833, 2021). A site's number counts its element's sites in the structure's order. None is given as a value, since a gradient at Ga didn't settle.", "The gradient at Ga didn't settle, since its Vzz of about −0.58 changes by 0.16 on a coarser mesh of k-points.", "Vzz at other sites: Y1 +3.15, Y2 −3.68, Te1 +4.47, Te2 −3.40.", "At another element's site that isn't called unsure, a coarser mesh of k-points may change the gradient by up to a quarter, or by 0.04 × 10²¹ V/m² where it is small.", "The remaining notes are on the crystal's structure and ground state.", "The crystal lies 11 meV per atom above another structure of this formula, one from Alexandria in space group P2/c."]}, "run_times": {"this_property": ["r²SCAN+rVV10 single point with electric field gradients, 2 runs (8 atoms): 16 s (864 k-points) and 23 s (1,920 k-points) on 16 vCPUs (AMD EPYC)."]}}